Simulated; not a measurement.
{"formula": "Cs2VI5", "space_group": "Fmm2", "property": "refractive index and optical absorption", "method": {"name": "r²SCAN+U+rVV10 by independent particles, moved to HSE06's gap, without excitons, local fields, phonons or spin–orbit coupling", "program": "dft", "known_error": "We have no test on magnets, and in our tests on 54 other crystals with direct gaps over 1.2 eV, it missed the refractive index measured below the gap by 3% on average."}, "notes": ["In a magnet one shift for all transitions is crude, and those within an ion's own shell, which colour many such crystals, are missing. If p, d or f levels of I form a band edge, spin–orbit coupling mixes them, which can brighten a weak or forbidden transition, though not one that parity forbids.", "Spin–orbit coupling, which is left out, narrows the band gap by an estimated 0.08 eV, and may move the onsets by as much.", "HSE06 can hold up moments and open a false gap in a compound that is really a metal, as many with one d electron or a mixed valence are.", "The onsets share the error of HSE06's gap. In our tests on 44 magnetic insulators of 3d metals, HSE06 missed the measured gap, mostly an edge of absorption, by 0.7 eV on average, and was usually too wide.", "The remaining notes are on the crystal's structure and ground state.", "In our tests on five chlorides and bromides, the gap in r²SCAN with a U was up to 1.5 eV too narrow.", "r²SCAN+U+rVV10 can choose the wrong magnetic order, or give one to a crystal that really has none."], "caution": "Some of these results are doubtful; see the notes after them.", "values": {"refractive_index_at_long_wavelengths": 1.94, "electronic_permittivity": 3.77, "refractive_index_at_589_nm": 2.11, "refractive_index_at_589_nm_by_polarisation": {"along a": 2.17, "along b": 2.06, "along c": 2.11}, "birefringence_at_long_wavelengths": 0.076, "birefringence_at_589_nm": 0.111, "abbe_number": null, "onset_of_direct_absorption_at_1_per_μm_eV": 2.31, "onset_above_band_gap_eV": 0.37, "onset_of_direct_absorption_at_10_per_μm_eV": 2.83, "direct_absorption_at_589_nm_per_μm": 0.085, "efficiency_of_an_ideal_solar_cell_0.5_μm_thick_by_direct_absorption_percent": 14.6}, "structure": {"cell": {"a": 11.754, "b": 12.067, "c": 10.609}, "sites": [["Cs", "8b", 0.25, 0.25, 0], ["V", "4a", 0, 0, 0.2073], ["I", "4a", 0, 0, 0.9639], ["I", "8c", 0, 0.2303, 0.2402], ["I", "8d", 0.2234, 0, 0.2663]], "relaxed_in": "r²SCAN+U+rVV10 (U = 1 eV on V)", "starting_structure": "a calculated one from the Alexandria database"}, "ground_state": {"method": "r²SCAN+U+rVV10", "program": "dft", "energy_above_hull_meV_per_atom": 62, "magnetic_order": "antiferromagnetic"}, "notes_on_the_results": {"notes": ["Every transition is moved up by 0.88 eV, which makes the least direct gap 1.95 eV, as in HSE06. That is also its band gap.", "The transition across r²SCAN+U+rVV10's least direct gap is forbidden or nearly so: its Kane energy 2|p|²/m is under 0.01 eV. The first transition at that point whose mean Kane energy is 1 eV or more lies 1.90 eV higher.", "Direct absorption that is under 1 per μm, but can still matter in a thick piece, begins at the least direct gap of 1.95 eV.", "The polarisations' onsets lie close together: their spread, from where one reaches 1 per μm to where all do, is 0.06 eV.", "Up to 9 eV, the mean ε₂, smoothed by 0.1 eV, has peaks of 1.8 at 3.0 eV, 1.5 at 4.0 eV and 2.3 at 5.1 eV.", "Light of 589 nm lies above the direct gap, so the index there is the real part of a complex one, which we haven't tested and which can change fast with the wavelength. The mean index rises by 0.0987 from 656 to 486 nm, for an Abbe number of 11.3, which doesn't count, since the crystal absorbs at or near those wavelengths.", "Sunlight (AM1.5G) offers 15.8 mA/cm² above the band gap of 1.95 eV, of which a film 500 nm thick on a mirror, with no reflection at its front, absorbs 9.7. With only the radiative loss of a perfect absorber with that gap, a film's efficiency would be 14.6%."]}, "run_times": {"this_property": ["HSE06 single point with band energies (16 atoms, 16 k-points, bands at 4 k-points, spin-polarised): 1.8 min on 32 vCPUs (Intel Xeon).", "r²SCAN+U+rVV10 single point with independent-particle optics (16 atoms, 64 k-points, 249 bands, k·p interpolation between the k-points, spin-polarised): 3.7 min on 16 vCPUs (Intel Xeon).", "r²SCAN+U+rVV10 single point with independent-particle optics (16 atoms, 64 k-points, 1 k-point for the optics, 41 empty bands, spin-polarised): 99 s on 16 vCPUs (Intel Xeon).", "Together these used 2.4 vCPU-hours."]}}